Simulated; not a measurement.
{"formula": "TeSO4", "space_group": "Cc", "property": "electric field gradients and quadrupole couplings", "method": {"name": "r²SCAN", "program": "dft", "known_error": "In our tests on 74 crystals, 83 quadrupole couplings of various elements lay typically 10% from the measured ones, and within 25% four times in five, though small ones can be far off."}, "notes": ["The gradients are for atoms at rest. Vzz is the tensor's principal value of largest size. A coupling is the size of eQVzz/h, for the isotope's tabulated quadrupole moment Q (Stone, IAEA, INDC(NDS)-0833, 2021). A site's number counts its element's sites in the structure's order.", "Spin–orbit coupling is left out, which can move the gradients at and beside Te. In our tests it moved some heavy elements' by next to nothing, and Bi's in Bi₂Se₃ by over half.", "The remaining notes are on the crystal's structure and ground state.", "The gap in r²SCAN is typically 20 to 30% too narrow, by our tests.", "With spin–orbit coupling a gap in r²SCAN is usually too narrow, so it needn't be nearer the real one than the gap without."], "structure": {"cell": {"a": 7.761, "b": 12.311, "c": 4.414, "beta": 120.8}, "sites": [["Te", "4a", 0, 0.1126, 0], ["S", "4a", 0.0228, 0.3736, 0.2621], ["O", "4a", -0.0015, 0.2534, 0.3208], ["O", "4a", 0.2083, 0.368, 0.1815], ["O", "4a", 0.3569, 0.0963, 0.401], ["O", "4a", 0.4788, 0.451, 0.8715]], "relaxed_in": "r²SCAN", "starting_structure": "a calculated one from the Alexandria database"}, "values": {"sites": {"Te": {"Vzz_1e21_V_per_m2": -48.9, "asymmetry": 0.13}, "S": {"Vzz_1e21_V_per_m2": -22.1, "asymmetry": 0.29, "isotope": "33S", "quadrupole_coupling_size_MHz": 37.2, "highest_NQR_line_MHz": 18.8}, "O1": {"Vzz_1e21_V_per_m2": 12.7, "asymmetry": 0.39, "Vzz_axis": "at 12° to its shortest bond (to S)", "isotope": "17O", "quadrupole_coupling_size_MHz": 7.86, "highest_NQR_line_MHz": 2.29}, "O2": {"Vzz_1e21_V_per_m2": 14.7, "asymmetry": 0.54, "Vzz_axis": "at 18° to its shortest bond (to S)", "isotope": "17O", "quadrupole_coupling_size_MHz": 9.1, "highest_NQR_line_MHz": 2.6}, "O3": {"Vzz_1e21_V_per_m2": 13.2, "asymmetry": 0.31, "Vzz_axis": "towards a neighbouring S", "isotope": "17O", "quadrupole_coupling_size_MHz": 8.19, "highest_NQR_line_MHz": 2.41}, "O4": {"Vzz_1e21_V_per_m2": 12.7, "asymmetry": 0.48, "Vzz_axis": "at 18° to its shortest bond (to Te)", "isotope": "17O", "quadrupole_coupling_size_MHz": 7.89, "highest_NQR_line_MHz": 2.27}}}, "ground_state": {"method": "r²SCAN", "program": "dft", "energy_above_hull_meV_per_atom": 90, "magnetic_order": "none"}, "notes_on_the_results": {"notes": ["By Löwdin's projections, O2's p orbital along the axis of Vzz holds 1.38 electrons, and the two across it 1.79 each on average; O3's p orbital along the axis of Vzz holds 1.43 electrons, and the two across it 1.78 each on average; O4's p orbital along the axis of Vzz holds 1.44 electrons, and the two across it 1.79 each on average. These counts move charge from anions to cations, so they compare only between sites with like neighbours, and to about 0.03 electron. In our tests such counts followed large changes of a gradient, but not always those of about 10%."]}, "run_times": {"this_property": ["r²SCAN single point with electric field gradients (12 atoms, 192 k-points): 21 s on 4 vCPUs (AMD EPYC).", "r²SCAN single point (12 atoms, 192 k-points): 26 s on 4 vCPUs (AMD EPYC).", "Together these used 3.1 vCPU-minutes."]}}